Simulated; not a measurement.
{"formula": "CaCrO4", "space_group": "Cmcm", "property": "effective masses", "method": {"name": "r²SCAN without spin–orbit coupling or phonons, as the bare bands' conductivity masses, averaged over each edge's carriers at 300 K", "program": "The DFT code and BoltzTraP2 26.3.1", "known_error": "We have no test on bands as narrow as its holes', whose masses depend strongly on the functional, and whose real carriers often hop as small polarons, while in our tests the electrons' masses of 12 semiconductors were 8% off HSE06's."}, "notes": ["A carrier's mass is the harmonic mean over directions.", "The distance to the next band is the least at one k-point, among the states within 0.1 eV of the edge.", "Coordinates of k are in the reciprocal axes of the conventional cell.", "The remaining notes are on the crystal's structure and ground state.", "In a chromate or an alkali metal's vanadate, the gap in r²SCAN can be too wide, as four were by 15 to 23% in our tests."], "values": {"electron_mass_mₑ": 1.6, "electron_masses_by_direction_mₑ": {"along c": 1.6, "along b": 1.6, "along a": 1.7}, "electron_density_of_states_mass_mₑ": 1.6, "effective_density_of_conduction_states_at_300_K_per_cm3": 5e+19, "conduction_bottom_at": "zone-boundary point k = (1, 0, 0)", "distance_to_the_next_conduction_band_eV": 0.15, "hole_mass_mₑ": 3.5, "hole_masses_by_direction_mₑ": {"along a": 2.1, "along b": 3.9, "along c": 7.6}, "hole_density_of_states_mass_mₑ": 4.3, "effective_density_of_valence_states_at_300_K_per_cm3": 2.2e+20, "valence_top_at": "zone-boundary point k = (1, 0, 0)", "distance_to_the_next_valence_band_eV": 0.0}, "structure": {"cell": {"a": 7.213, "b": 6.289, "c": 7.215}, "sites": [["Ca", "4c", 0, 0.128, 0.25], ["Cr", "4c", 0, 0.6358, 0.25], ["O", "8f", 0, 0.2074, 0.5682], ["O", "8g", 0.1821, 0.4807, 0.25]], "relaxed_in": "r²SCAN", "starting_structure": "a calculated one from the Open Quantum Materials Database"}, "ground_state": {"method": "r²SCAN", "program": "dft", "energy_above_hull_meV_per_atom": 22, "magnetic_order": "none"}, "notes_on_the_results": {"notes": ["The remaining notes are on the crystal's structure and ground state.", "The crystal lies 22 meV per atom above another structure of this formula, a measured one (COD 1010939) in space group I4_1/amd."]}, "run_times": {"this_property": ["r²SCAN single point with band energies, 2 runs (12 atoms, 72 k-points): 10 s (bands at 42 k-points) and 12 s (bands at 69 k-points) on 4 vCPUs (AMD EPYC).", "r²SCAN single point with band energies, 3 runs (12 atoms, 72 k-points): from 8 s (bands at 320 k-points) to 10 s (bands at 210 k-points) on 16 vCPUs (AMD EPYC), summing to 27 s.", "BoltzTraP2, band interpolation and Boltzmann transport (12 atoms, 8 bands, 301 irreducible k-points): 9 s on 4 vCPUs (AMD EPYC).", "Together these used 9.3 vCPU-minutes."]}}